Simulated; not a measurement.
{"series": "Knocking atoms off a rearranged form of amorphous InGaZnO₄ with OH, along the normal", "what_changes": "the kicked atoms", "about": "These values are gathered from the members' own records, and the series may have further members that aren't given here. A pair of members is compared in the methods that have both. The methods disagree on it if two put it in opposite orders, each by more than any stated margin, and it's otherwise too close to tell if one is within that margin. Signs are counted likewise. A percentage is null where the mean size is within the margin. Agreement between methods doesn't show that they're right.", "quantities": [{"quantity": "the least kick that takes it off, in eV", "methods_and_checks": ["Molecular dynamics in r²SCAN in VASP, on few k-points, with each threshold found to within 3%. Where surfaces are compared, each has one site, chosen for its few bonds to the host, and beside a foreign atom if any is. It needn't be the easiest site. A group's atoms all get the same velocity, and the threshold for a recoil of just one of them could be quite different. A sample was searched again in other functionals. Three thresholds in r²SCAN were checked against electron-beam damage. A threshold's largest part is the energy to free an atom, which was checked by 24 elements' cohesive energies, without zero-point or spin–orbit terms. In r²SCAN those are a mean of 0.36 eV (6%) off, and the differences between elements 0.51 eV (25%), of which 94% have the right sign. The three thresholds meet the marks that were set beforehand, and those differences miss theirs, of 20%. Neither check has a surface of this sort, so it's unchecked."], "members": [{"member": "Ga from atom 84, with 4 bonds to O", "r²SCAN": 16.0}, {"member": "Ga(OH) from atom 85, with 3 bonds to O", "note": "GaO(OH) leaves. Its own record lists doubts.", "r²SCAN": 16.2}, {"member": "H from atom 104, with 1 bond to O", "note": "After a weaker kick it comes back while moving fast sideways, and might then bounce off.", "r²SCAN": 5.89}, {"member": "In from atom 69, with 6 bonds to O", "note": "In(OH)₃ leaves. Its own record lists doubts.", "r²SCAN": 9.97}, {"member": "OH from atom 102, with 1 bond to Ga", "r²SCAN": 5.27}, {"member": "OH from atom 88, with 2 bonds to Zn", "r²SCAN": 5.2}, {"member": "Zn from atom 78, with 4 bonds to O", "note": "ZnO(OH) leaves. Its own record lists doubts.", "r²SCAN": 14.6}, {"member": "Zn from atom 79, with 5 bonds to O", "note": "Zn(OH)₃ leaves. Its own record lists doubts.", "r²SCAN": 13.9}]}, {"quantity": "the frozen removal energy, in eV", "methods_and_checks": ["In VASP, on few k-points. The energy to take the kicked atoms far away with every atom frozen, theirs and the slab's, as single points on the r²SCAN structure. The slab and the free atoms are each neutral, and each the lowest that a few starting spins led to. The other methods start from r²SCAN's electronic states, and only rVV10 has long-range dispersion. Nothing relaxes, so it's more than a desorption energy. It can't be measured."], "members": [{"member": "Ga from atom 84, with 4 bonds to O", "r²SCAN": 11.51, "r²SCAN+rVV10": 11.73, "PBEsol": 11.95, "RPBE": 10.07, "HSE06": 11.47}, {"member": "Ga(OH) from atom 85, with 3 bonds to O", "note": "Its own record lists doubts.", "r²SCAN": 8.78, "r²SCAN+rVV10": 9.08, "PBEsol": 8.54, "RPBE": 7.11, "HSE06": 8.88}, {"member": "H from atom 104, with 1 bond to O", "r²SCAN": 5.12, "r²SCAN+rVV10": 5.15, "PBEsol": 5.37, "RPBE": 4.94, "HSE06": 5.18}, {"member": "In from atom 69, with 6 bonds to O", "note": "Its own record lists doubts.", "r²SCAN": 12.39, "r²SCAN+rVV10": 12.69, "PBEsol": 12.1, "RPBE": 10.17, "HSE06": 12.78}, {"member": "OH from atom 102, with 1 bond to Ga", "r²SCAN": 4.59, "r²SCAN+rVV10": 4.66, "PBEsol": 4.79, "RPBE": 4.21, "HSE06": 4.61}, {"member": "OH from atom 88, with 2 bonds to Zn", "r²SCAN": 4.9, "r²SCAN+rVV10": 4.98, "PBEsol": 4.99, "RPBE": 4.27, "HSE06": 4.84}, {"member": "Zn from atom 78, with 4 bonds to O", "note": "Its own record lists doubts.", "r²SCAN": 8.35, "r²SCAN+rVV10": 8.55, "PBEsol": 8.04, "RPBE": 6.5, "HSE06": 8.38}, {"member": "Zn from atom 79, with 5 bonds to O", "note": "Its own record lists doubts.", "r²SCAN": 8.86, "r²SCAN+rVV10": 9.1, "PBEsol": 8.38, "RPBE": 6.79, "HSE06": 9.1}], "agreement": {"margin": 0.1, "all methods": {"on_each_member's_sign": {"agree": 8, "disagree": 0}, "on_each_pair's_order": {"agree": 25, "disagree": 1, "too_close_to_tell": 2}}, "r²SCAN+rVV10 against r²SCAN": {"on_each_member's_sign": {"agree": 8, "disagree": 0}, "on_each_pair's_order": {"agree": 27, "disagree": 0, "too_close_to_tell": 1}, "mean_difference": 0.18, "mean_absolute_difference_as_percent_of_the_mean_size": 2.2, "mean_absolute_difference_in_changes_between_members_as_percent_of_their_mean_size": 3.6}, "PBEsol against r²SCAN": {"on_each_member's_sign": {"agree": 8, "disagree": 0}, "on_each_pair's_order": {"agree": 27, "disagree": 0, "too_close_to_tell": 1}, "mean_difference": -0.0425, "mean_absolute_difference_as_percent_of_the_mean_size": 3.6, "mean_absolute_difference_in_changes_between_members_as_percent_of_their_mean_size": 11.1}, "RPBE against r²SCAN": {"on_each_member's_sign": {"agree": 8, "disagree": 0}, "on_each_pair's_order": {"agree": 25, "disagree": 0, "too_close_to_tell": 3}, "mean_difference": -1.3, "mean_absolute_difference_as_percent_of_the_mean_size": 16.2, "mean_absolute_difference_in_changes_between_members_as_percent_of_their_mean_size": 26.8}, "HSE06 against r²SCAN": {"on_each_member's_sign": {"agree": 8, "disagree": 0}, "on_each_pair's_order": {"agree": 27, "disagree": 0, "too_close_to_tell": 1}, "mean_difference": 0.0925, "mean_absolute_difference_as_percent_of_the_mean_size": 1.5, "mean_absolute_difference_in_changes_between_members_as_percent_of_their_mean_size": 4.9}}}]}